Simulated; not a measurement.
{"formula": "RhSi4P4", "space_group": "P1", "property": "Bader charges", "method": {"name": "r²SCAN, with Bader's analysis of the density", "program": "our DFT code", "known_error": "In our tests on over 100 crystals, our DFT code's and VASP's mean charges of an element differed by 0.01 e in the median, and by about 0.3 e at most, in perchlorates, where our DFT code's match a calculation with all the electrons."}, "notes": ["Sites are numbered by element in the order of the structure's list, and are given only where an element's atoms differ by 0.05 e or more.", "A Bader charge is not an oxidation state: in a salt it's usually smaller, and in an alloy it also counts how the atoms share the space.", "Our own script averages the atoms' charges, and gives any maximum of the density on a bond between two like atoms of a non-metal or metalloid to those atoms.", "Electrons between the atoms, as in an electride, count as an atom's unless the density has a maximum there."], "structure": {"cell": {"a": 4.974, "b": 5.701, "c": 6.215, "alpha": 84.54, "beta": 67.32, "gamma": 70.11}, "sites": [["Rh", "1a", 0, 0, 0], ["Si", "1a", 0.2357, 0.351, 0.4362], ["Si", "1a", 0.3571, 0.595, 0.8888], ["Si", "1a", 0.6753, 0.7741, 0.231], ["Si", "1a", 0.8463, 0.9741, 0.6923], ["P", "1a", 0.1665, 0.024, 0.3222], ["P", "1a", 0.3442, 0.236, 0.7605], ["P", "1a", 0.6202, 0.4199, 0.1263], ["P", "1a", 0.767, 0.6496, 0.5706]], "relaxed_in": "r²SCAN", "starting_structure": "a calculated one from the Alexandria database"}, "values": {"mean_charges_e": {"Rh": -0.58, "Si": 1.63, "P": -1.49}, "charges_of_unlike_sites_e": {"Si1": 2.04, "Si2": 1.52, "Si3": 1.46, "Si4": 1.52, "P1": -1.42, "P2": -1.38, "P3": -1.43, "P4": -1.73}, "mean_basin_volumes_Å3": {"Rh": 18.3, "Si": 10.5, "P": 23.1}}, "ground_state": {"method": "r²SCAN", "program": "our DFT code", "energy_above_hull_meV_per_atom": 77, "magnetic_order": "none"}, "run_times": {"this_property": ["Our DFT code, r²SCAN single point with Bader charges (9 atoms, 640 k-points): 20 s on 16 vCPUs (AMD EPYC)."]}}